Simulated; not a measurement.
{"title": "Diffusion of Zr through IrAl, by Al vacancies", "series": ["Guests in IrAl, on the Al site", "Zr in intermetallic compounds, on a host atom's site"], "method": "Plane-wave PAW DFT in our DFT code, in a neutral periodic cell of the ideal crystal, of fixed size, at 0 K, with no zero-point energy or spin–orbit coupling. The learned potential PET-OMat-S 1.0 proposed starting structures, and gives none of the values. r²SCAN relaxed them with quicker settings: a 2×2×2 k-mesh, a smearing of 0.2 eV, coarser grids, larger cores for a host's late metals, and plane waves that fade out around 390 eV. r²SCAN's energies are single points at those structures, on a 5×5×5 mesh (interpolated from a coarser one) with that cutoff at 570 eV and a search for lower electronic and magnetic states, and are extrapolated from a smearing of 0.1 eV to none. PBEsol, RPBE and optB86b-vdW gave single points on the coarse mesh, with spin only where r²SCAN has moments and with those structures stretched to each one's own lattice, and take r²SCAN's correction for the mesh.", "search": "The potential found 9 forms and tried 57 paths between them. r²SCAN then made 10 relaxations, screened the saddles that could matter by single points, and made 3 climbing-image elastic bands, from bent starts. No saddle's vibrations were calculated. The search allows one vacancy, within 5.4 Å of the guest, and at most one host atom on a wrong site, so it leaves out clusters of vacancies. This is diffusion through the perfect lattice, while in a real film grain boundaries are often much faster.", "definitions": "The migration barrier is the highest saddle of the lowest path found on which the guest can travel without end, over the defect's lowest form. The pair has to travel as a whole, so the vacancy must also get round the guest, or leave it and come back. A binding energy is positive where the two attract. The activation energies are the highest saddle over the lone guest on its site, with and without the cost of making the vacancy, and hold at low temperature while few guests are paired. But where a vacancy costs less than the binding energy, most guests on these sites are paired in equilibrium, so the one with equilibrium vacancies counts from the pair, and equals the migration barrier. Clusters aren't allowed for. A guest that prefers another sort of site has to pay that difference too. A removed host atom joins its own pure element (face-centred cubic Ir; face-centred cubic Al), so energies for different sites aren't for one equilibrium. A relaxation volume is by how much the defect would swell a free crystal, and directions are on the conventional cell's three axes.", "known_errors": "Against measurements, the main method's activation energies with equilibrium vacancies, taken at a pure element's chemical potential or midway between the two and not at these records' narrower limits, were 51% off on average (2.25 eV, and at worst 101% too high, for Mo in MoSi₂) for 10 cases in TiC, ZrC, NbC, NiAl, MoSi₂, TiSi₂, CoSi₂ and TiN, and 9 were too high. That misses our mark for the values. The other functionals erred alike. The cell's size and the search's limits explain a part. The rest, which wasn't tested, is probably that real samples are off stoichiometry, and diffuse by clusters of defects or along boundaries. So diffusion in a real film may be many decades faster. The barrier wasn't checked apart from the other terms. In tests, a final mesh 1.6 times as dense moved 9 barriers by 0.01 eV on average (0.4% of their size, and 0.03 eV at most), and 21 vacancies' formation energies by 0.03 eV on average (1.4% of their size, and 0.13 eV at most). Cells of twice the size moved 14 barriers by 0.09 eV on average (3.0% of their size, and 0.39 eV at most), and 12 vacancies' formation energies by 0.07 eV on average (2.3% of their size, and 0.29 eV at most). VASP in our DFT code's place moved 7 barriers by 0.01 eV on average (0.3% of their size, and 0.02 eV at most), and 4 vacancies' formation energies by 0.01 eV on average (0.3% of their size, and 0.02 eV at most). The search can miss a lower path or form. Of 53 routes that a test searched again, twice as hard and with other potentials, 4 ended with a saddle or a resting form over 0.1 eV lower, and 2 with one that much higher, by up to 23% of the barrier. Binding energies are less sure in proportion. The denser mesh moved 7 of them by 0.03 eV on average (9% of their size, and 0.06 eV at most), and the larger cells moved 10 by 0.04 eV (10%, and 0.14 eV at most).", "host": {"name": "IrAl", "structure": "CsCl type", "space_group": "Pm-3m (221)", "r²SCAN lattice constants, Å": [2.994, 2.994, 2.994], "r²SCAN bulk modulus, GPa": 250, "supercell": "108 sites, at least 12.7 Å from their images", "formation energy, eV per atom": {"r²SCAN": -1.04, "PBEsol": -0.93, "RPBE": -0.92, "optB86b-vdW": -0.93}, "r²SCAN mean Bader charges, e": {"Ir": -2.33, "Al": 2.33}}, "values": {"migration barrier, eV": {"r²SCAN": 3.23, "PBEsol": 3.14, "RPBE": 2.88, "optB86b-vdW": 3.0}, "vacancy's formation energy, eV": {"against pure Al": {"r²SCAN": 1.37, "PBEsol": 1.52, "RPBE": 1.24, "optB86b-vdW": 1.32}}, "binding energy of the lowest pair, eV": {"r²SCAN": 0.2, "PBEsol": 0.15, "RPBE": 0.12, "optB86b-vdW": 0.12}, "activation energy at a fixed concentration of vacancies, eV": {"r²SCAN": 3.02, "PBEsol": 2.99, "RPBE": 2.76, "optB86b-vdW": 2.88}, "r²SCAN binding energy of a pair 5.19 Å apart, eV": 0.2, "the path's highest hop that moves the guest": {"in which": "the guest moves 2.82 Å", "its top over the lowest pair, eV": {"r²SCAN": 3.23, "PBEsol": 3.14, "RPBE": 2.88, "optB86b-vdW": 3.0}}, "directions": "That barrier is for travel in all three dimensions.", "agreement": "r²SCAN, PBEsol, RPBE and optB86b-vdW put the migration barrier from 2.88 to 3.23 eV, a spread of 11% of r²SCAN's value."}, "rates": {"about": "Each is log₁₀ of a rate in s⁻¹, as ν exp(−E/kT) with that functional's energy. ν is 4.6 THz, the frequency in a sine-shaped well of the limiting hop's r²SCAN height, length and mass. That leaves out the entropy and the number of equivalent hops, which can add two or more decades, and an error of 0.1 eV is 0.75 decades at 400 °C.", "one pair's passages over the highest saddle": {"100 °C": {"r²SCAN": -30.9, "PBEsol": -29.7, "RPBE": -26.2, "optB86b-vdW": -27.9}, "400 °C": {"r²SCAN": -11.5, "PBEsol": -10.8, "RPBE": -8.9, "optB86b-vdW": -9.8}, "800 °C": {"r²SCAN": -2.5, "PBEsol": -2.1, "RPBE": -0.8, "optB86b-vdW": -1.4}}}, "the lowest form, in r²SCAN": {"form": "The guest is on a site of Al, 0.04 Å from its centre. Empty site: Al (5.1 Å from the guest).", "guest's nearest atoms' distances, Å": {"Ir": [2.65, 2.66, 2.66, 2.66, 2.67, 2.68, 2.68, 2.7], "Al": [3.01, 3.01, 3.01, 3.04, 3.04, 3.04]}, "guest's Bader charge, e": 1.79, "guest's Bader volume, Å³": 10.5, "guest's moment, μB": 0.0, "relaxation volume, Å³": 2.5, "atoms around the guest (x y z from it, Å)": "Ir -1.53 1.53 1.53; Ir -1.52 1.52 -1.56; Ir 1.56 1.52 1.52; Ir -1.52 -1.56 1.52; Ir 1.56 1.52 -1.56; Ir -1.52 -1.56 -1.56; Ir 1.56 -1.56 1.52; Ir 1.56 -1.56 -1.56; Al 0.01 -0.01 3.01; Al 0.01 3.01 -0.01; Al -3.01 -0.01 -0.01; Al 0.02 -0.02 -3.04; Al 0.02 -3.04 -0.02; Al 3.04 -0.02 -0.02"}, "the highest saddle, in r²SCAN": {"on a hop in which": "the guest moves 2.82 Å", "guest's nearest atoms' distances, Å": {"Ir": [2.47, 2.47, 2.47, 2.47]}, "guest's Bader charge, e": 1.76, "guest's Bader volume, Å³": 12.6, "guest's moment, μB": 0.0, "relaxation volume, Å³": 9.0, "atoms around the guest (x y z from it, Å)": "Ir 0.00 1.80 1.69; Ir 0.00 -1.81 1.68; Ir 0.00 1.80 -1.69; Ir 0.00 -1.81 -1.69; Al -1.43 0.00 2.92; Al 1.43 0.00 2.92; Al -1.43 0.00 -2.93; Al 1.43 0.00 -2.93; Al 1.49 3.02 0.00; Al -1.49 3.02 0.00; Al 1.49 -3.03 0.00; Al -1.49 -3.03 0.00"}, "path": {"about": "Energies here are r²SCAN's with the quicker settings, over form A, which is the lowest with the final ones. These hops can be repeated without end, and each round advances the guest by 1.73 Å along [1 1 1] on average.", "forms": {"A": {"energy, eV": 0.0, "form": "The guest is on a site of Al, 0.04 Å from its centre. Empty site: Al (5.1 Å from the guest)."}, "B": {"energy, eV": 0.06, "form": "The guest is on a site of Al, 0.02 Å from its centre. Empty site: Al (4.2 Å from the guest)."}, "C": {"energy, eV": 0.02, "form": "The guest is on a site of Al, 0.09 Å from its centre. Empty site: Al (2.9 Å from the guest)."}}, "hops": [{"from": "A", "to": "B", "in which": "an atom of Al moves 2.89 Å", "top, eV": 2.67}, {"from": "B", "to": "C", "in which": "an atom of Al moves 2.87 Å", "top, eV": 2.2}, {"from": "C", "to": "C", "in which": "the guest moves 2.82 Å", "top, eV": 3.16}, {"from": "C", "to": "B", "in which": "an atom of Al moves 2.87 Å", "top, eV": 2.2}, {"from": "B", "to": "A", "in which": "an atom of Al moves 2.89 Å", "top, eV": 2.67}]}, "notes_on_the_results": {"doubts": ["In r²SCAN this ideal crystal would gain by forming vacancies at any chemical potentials, so a real one probably differs from it, and nothing is given for an equilibrium."]}, "run_times": ["r²SCAN relaxation of the perfect supercell, in our DFT code (108 atoms): 48 s on 16 vCPUs (AMD EPYC).", "r²SCAN single points at the full cutoff, on the fine mesh with a search for lower electronic states, and on the coarse mesh, in our DFT code, 6 runs (107 to 108 atoms): 36 to 42 s each on one H100.", "single points in PBEsol, RPBE, optB86b-vdW, in our DFT code, 4 runs (107 to 108 atoms): 11 to 20 s each on one H100.", "relaxations of a reference crystal or molecule in each functional, in our DFT code, 8 runs (1 to 2 atoms): 6 to 30 s each on 8 vCPUs (AMD EPYC, Intel Xeon).", "a search for forms and paths with the learned potential PET-OMat-S 1.0, which only proposes structures (107 atoms): 581 s on 8 vCPUs (AMD EPYC).", "a stretch of the search for the lowest path, which is many r²SCAN relaxations and elastic bands, in our DFT code (107 atoms): 98 s on one H100.", "a search for single sites' forms with the learned potential PET-OMat-S 1.0, which only proposes structures, 2 runs (107 to 108 atoms): 48 to 178 s each on 4 vCPUs (AMD EPYC, Intel Xeon).", "r²SCAN relaxations of one site, in our DFT code, 2 runs (107 to 108 atoms): 66 to 69 s each on 8 vCPUs (AMD EPYC, Intel Xeon 6975P-C)."]}